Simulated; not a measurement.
{"material": "amorphous Ga₀.₆Ta₀.₄O₁.₉ on Si", "family": "amorphous insulators on silicon, germanium and other cubic channels", "design": {"channel": "Si", "host": "Ga", "guest": "Ta", "share": 0.4, "nitrogen": 0}, "what": "one cell of amorphous Ga₀.₆Ta₀.₄O₁.₉", "formula": "Ga23Ta15O72", "method": "Quenched from the melt with the learned potential PET-MAD, which also gave the vibrations, and relaxed with its cell in r²SCAN (our DFT code). The gap with vibrations is from one snapshot, so its difference from the gap at rest is noisy. A gap is at Γ. It passes over one filled level for every 20 anions, and up to as many empty ones that are spread over fewer than ten atoms. The optical permittivity is from r²SCAN in VASP.", "check_against_measurements": {"summary": "This method failed its check, against internal photoemission from one group on 12 channels and photoemission from seven groups on silicon. Between channels, a change in the insulator's conduction edge over the channel's valence edge was 0.68 eV off (root mean square), where 0.5 was allowed and predicting no change gives 0.70. A change of insulator was 0.69 eV off for electrons, against 0.64, and 0.87 for holes, against 0.92. Without silica, both were about twice as far off as predicting no change. Against internal photoemission, the conduction edges of insulators other than silica lay 0.5 eV too low on silicon, on average, and 0.5 eV too high on germanium. Barriers for holes were 0.7 eV too high on average, and Al₂O₃'s and HfO₂'s on silicon 0.9 to 2.3 eV too high. Nine of the alloy channels weren't compared, SiGe among them. The channel's gap, which the barrier for electrons subtracts, is unchecked, as are the density, the permittivity and the bonds.", "properties": {}}, "caveats": ["By our own rule, a cell is partly crystallised if its cations' strongest Bragg peak is over half a perfect crystal's. Glassy ones have 0.15 to 0.4 of it, and some lie between.", "The hybrid's gaps of these glasses can miss those of real films by about 2 eV either way. Silica's is 9.9 eV against a measured 8.9 (Afanas'ev and Stesmans, 2000)."], "quench_ps": 14.7, "partly_crystallised": false, "density_g_cm3": 5.839, "optical_permittivity_zz": 3.602, "gap_ev": {"r2scan": 3.891, "hse06": 5.007, "dielectric_dependent_pbe0": 6.03, "dielectric_dependent_pbe0_with_vibrations": 5.817}, "cations": {"Ga": {"anions_around": 4.522, "median_bond_angstrom": 1.877}, "Ta": {"anions_around": 5.467, "median_bond_angstrom": 1.94}}, "largest_force_left_ev_angstrom": 0.034, "structure_from_learned_potential": {"lattice_angstrom": [[11.587, 0.0, 0.0], [0.0, 11.587, 0.0], [0.0, 0.0, 11.587]], "sites_fractional": [["O", 0.0396, 0.8486, 0.0405], ["Ga", 0.6432, 0.8177, 0.4589], ["O", 0.1537, 0.6493, 0.1548], ["O", 0.0362, 0.3384, 0.8672], ["Ga", 0.8363, 0.166, 0.2206], ["O", 0.4658, 0.5858, 0.4485], ["Ga", 0.7294, 0.1648, 0.9585], ["O", 0.5338, 0.3772, 0.3155], ["O", 0.7396, 0.0088, 0.9787], ["Ta", 0.2011, 0.8274, 0.1528], ["O", 0.8971, 0.7162, 0.7959], ["Ta", 0.3165, 0.8802, 0.6077], ["O", 0.5601, 0.3816, 0.5621], ["Ta", 0.2072, 0.3914, 0.8688], ["O", 0.2328, 0.6454, 0.3935], ["O", 0.5696, 0.7996, 0.0593], ["O", 0.6642, 0.9694, 0.5132], ["Ta", 0.8435, 0.6066, 0.4065], ["Ga", 0.5075, 0.8014, 0.2102], ["O", 0.2663, 0.4572, 0.5608], ["O", 0.4384, 0.2683, 0.1284], ["Ga", 0.0857, 0.7158, 0.9549], ["Ga", 0.6058, 0.0008, 0.6685], ["O", 0.123, 0.6898, 0.8036], ["Ta", 0.7712, 0.4205, 0.1483], ["O", 0.0819, 0.1966, 0.0635], ["O", 0.5881, 0.2208, 0.9292], ["O", 0.5614, 0.885, 0.3341], ["Ga", 0.0106, 0.3583, 0.34], ["Ga", 0.9827, 0.3721, 0.5712], ["O", 0.9754, 0.2281, 0.2638], ["O", 0.6088, 0.7283, 0.5829], ["O", 0.3273, 0.3217, 0.948], ["O", 0.4902, 0.3759, 0.8122], ["O", 0.4792, 0.1296, 0.3153], ["Ta", 0.8191, 0.6364, 0.9222], ["O", 0.8135, 0.8118, 0.9937], ["Ta", 0.4932, 0.3391, 0.9928], ["O", 0.1543, 0.4796, 0.9948], ["Ga", 0.6626, 0.8652, 0.9412], ["O", 0.5561, 0.568, 0.7109], ["Ga", 0.6597, 0.3544, 0.4138], ["Ta", 0.914, 0.0935, 0.7273], ["O", 0.861, 0.2109, 0.8734], ["O", 0.2358, 0.7692, 0.9851], ["O", 0.9968, 0.026, 0.609], ["O", 0.756, 0.7395, 0.3858], ["Ta", 0.9128, 0.945, 0.0084], ["Ga", 0.4404, 0.5394, 0.8192], ["O", 0.1195, 0.8334, 0.2874], ["O", 0.0986, 0.3124, 0.4766], ["O", 0.2643, 0.8925, 0.7566], ["O", 0.7278, 0.0638, 0.2696], ["Ga", 0.4772, 0.5256, 0.3018], ["O", 0.9382, 0.2526, 0.6656], ["O", 0.6622, 0.1985, 0.4551], ["O", 0.9107, 0.427, 0.4434], ["O", 0.0085, 0.4782, 0.6848], ["O", 0.6975, 0.5076, 0.4533], ["O", 0.9602, 0.0066, 0.8645], ["O", 0.8685, 0.6292, 0.5752], ["O", 0.285, 0.516, 0.8022], ["O", 0.8173, 0.5327, 0.2561], ["Ga", 0.9664, 0.2734, 0.9982], ["O", 0.3376, 0.4551, 0.2642], ["O", 0.7386, 0.3397, 0.7242], ["Ga", 0.1124, 0.7519, 0.4217], ["Ta", 0.9914, 0.6443, 0.6798], ["Ga", 0.2128, 0.5528, 0.2673], ["O", 0.965, 0.6306, 0.0118], ["O", 0.1976, 0.8966, 0.4941], ["O", 0.3516, 0.8154, 0.2019], ["O", 0.4838, 0.5194, 0.9773], ["O", 0.7593, 0.3183, 0.2806], ["O", 0.5305, 0.6376, 0.2048], ["Ga", 0.5855, 0.5595, 0.5551], ["Ta", 0.243, 0.2921, 0.5613], ["Ga", 0.8898, 0.3596, 0.7892], ["Ta", 0.5874, 0.3058, 0.7008], ["O", 0.6051, 0.8881, 0.788], ["O", 0.9285, 0.0407, 0.1374], ["O", 0.2392, 0.2158, 0.2568], ["O", 0.5571, 0.1504, 0.6868], ["O", 0.0844, 0.7206, 0.5776], ["O", 0.6614, 0.6948, 0.8815], ["O", 0.9243, 0.4128, 0.0791], ["O", 0.9887, 0.6591, 0.3731], ["O", 0.3661, 0.2793, 0.4526], ["Ga", 0.5788, 0.6324, 0.0433], ["Ga", 0.5694, 0.7321, 0.7434], ["Ga", 0.2768, 0.7509, 0.8316], ["Ta", 0.6158, 0.066, 0.3808], ["O", 0.7686, 0.0483, 0.7072], ["O", 0.7312, 0.5764, 0.0574], ["O", 0.8044, 0.2403, 0.0806], ["O", 0.4589, 0.9494, 0.5997], ["O", 0.8356, 0.4939, 0.858], ["O", 0.4278, 0.7064, 0.8272], ["Ga", 0.1132, 0.0354, 0.4988], ["Ga", 0.0484, 0.5213, 0.1014], ["O", 0.2238, 0.1265, 0.5606], ["O", 0.6232, 0.3901, 0.0867], ["Ga", 0.3197, 0.5926, 0.515], ["O", 0.3414, 0.7233, 0.6023], ["Ta", 0.3932, 0.2708, 0.2895], ["Ta", 0.116, 0.1204, 0.2059], ["O", 0.1934, 0.9939, 0.1387], ["O", 0.2242, 0.2987, 0.7222], ["O", 0.0762, 0.0572, 0.3506], ["O", 0.0879, 0.4553, 0.2464]]}, "structure_after_r2scan": {"lattice_angstrom": [[11.67, -0.205, -0.06], [-0.205, 11.382, -0.067], [-0.06, -0.067, 11.716]], "sites_fractional": [["O", 0.0401, 0.8568, 0.0378], ["Ga", 0.6421, 0.8158, 0.4592], ["O", 0.1656, 0.649, 0.15], ["O", 0.0313, 0.3324, 0.8671], ["Ga", 0.8297, 0.165, 0.2216], ["O", 0.468, 0.5892, 0.4484], ["Ga", 0.7231, 0.1615, 0.9577], ["O", 0.5329, 0.3758, 0.3167], ["O", 0.7398, 0.0046, 0.9763], ["Ta", 0.2081, 0.8314, 0.1482], ["O", 0.9103, 0.7167, 0.7999], ["Ta", 0.3175, 0.895, 0.6076], ["O", 0.5527, 0.3801, 0.5575], ["Ta", 0.2059, 0.3789, 0.8753], ["O", 0.2379, 0.6445, 0.3919], ["O", 0.5755, 0.7922, 0.0558], ["O", 0.6622, 0.9705, 0.5116], ["Ta", 0.8438, 0.6119, 0.4082], ["Ga", 0.5121, 0.8021, 0.2038], ["O", 0.274, 0.4617, 0.569], ["O", 0.4301, 0.2682, 0.1318], ["Ga", 0.0805, 0.7335, 0.9401], ["Ga", 0.6093, 0.0019, 0.6666], ["O", 0.1293, 0.6933, 0.7974], ["Ta", 0.772, 0.4216, 0.1481], ["O", 0.0681, 0.1936, 0.0668], ["O", 0.5778, 0.2044, 0.9462], ["O", 0.5597, 0.8806, 0.3348], ["Ga", 0.0104, 0.3634, 0.3406], ["Ga", 0.975, 0.3679, 0.5692], ["O", 0.9697, 0.2273, 0.2704], ["O", 0.6132, 0.7266, 0.5842], ["O", 0.3282, 0.3036, 0.9405], ["O", 0.5, 0.3707, 0.818], ["O", 0.4705, 0.1274, 0.319], ["Ta", 0.8226, 0.638, 0.9211], ["O", 0.8163, 0.8098, 0.9958], ["Ta", 0.4899, 0.3294, 0.9962], ["O", 0.1584, 0.456, 0.0077], ["Ga", 0.6633, 0.8599, 0.9351], ["O", 0.5486, 0.5619, 0.7081], ["Ga", 0.661, 0.3535, 0.4094], ["Ta", 0.9144, 0.0902, 0.7296], ["O", 0.847, 0.2137, 0.8685], ["O", 0.2332, 0.7788, 0.9793], ["O", 0.9995, 0.0238, 0.6147], ["O", 0.7553, 0.7421, 0.3879], ["Ta", 0.9113, 0.9483, 0.012], ["Ga", 0.4404, 0.5327, 0.8236], ["O", 0.1386, 0.8308, 0.2861], ["O", 0.0951, 0.3137, 0.4797], ["O", 0.2782, 0.8973, 0.7581], ["O", 0.7138, 0.0656, 0.2673], ["Ga", 0.4781, 0.5249, 0.305], ["O", 0.9312, 0.2483, 0.663], ["O", 0.6603, 0.1991, 0.4557], ["O", 0.9132, 0.4326, 0.4429], ["O", 0.9977, 0.4746, 0.6869], ["O", 0.6997, 0.5076, 0.4568], ["O", 0.9598, 0.014, 0.8706], ["O", 0.8728, 0.6389, 0.5749], ["O", 0.2841, 0.5084, 0.8149], ["O", 0.813, 0.5369, 0.258], ["Ga", 0.9593, 0.2756, 0.9987], ["O", 0.3382, 0.4536, 0.2648], ["O", 0.7436, 0.3584, 0.7081], ["Ga", 0.1207, 0.7517, 0.4212], ["Ta", 0.9969, 0.6425, 0.6778], ["Ga", 0.2184, 0.5529, 0.2637], ["O", 0.9748, 0.6312, 0.0045], ["O", 0.1888, 0.8941, 0.501], ["O", 0.3606, 0.8266, 0.1873], ["O", 0.4833, 0.515, 0.9807], ["O", 0.7577, 0.3176, 0.2784], ["O", 0.5322, 0.6367, 0.207], ["Ga", 0.5843, 0.556, 0.5542], ["Ta", 0.238, 0.2952, 0.5631], ["Ga", 0.8884, 0.3603, 0.7864], ["Ta", 0.5924, 0.316, 0.6966], ["O", 0.5979, 0.8894, 0.7856], ["O", 0.9194, 0.0358, 0.1479], ["O", 0.2304, 0.2209, 0.2576], ["O", 0.576, 0.1558, 0.6958], ["O", 0.1, 0.6954, 0.573], ["O", 0.6713, 0.6966, 0.8694], ["O", 0.9237, 0.4168, 0.0815], ["O", 0.9864, 0.6724, 0.3734], ["O", 0.3567, 0.2827, 0.451], ["Ga", 0.5826, 0.6234, 0.0522], ["Ga", 0.5689, 0.7291, 0.7404], ["Ga", 0.2837, 0.7535, 0.8319], ["Ta", 0.6073, 0.064, 0.3806], ["O", 0.7725, 0.0335, 0.7048], ["O", 0.7352, 0.5794, 0.0563], ["O", 0.8033, 0.2376, 0.0798], ["O", 0.4587, 0.9699, 0.5927], ["O", 0.8348, 0.49, 0.8641], ["O", 0.4292, 0.7019, 0.8255], ["Ga", 0.1085, 0.0348, 0.4996], ["Ga", 0.0544, 0.5256, 0.0974], ["O", 0.2273, 0.1232, 0.5607], ["O", 0.6235, 0.3889, 0.0873], ["Ga", 0.3233, 0.5999, 0.5152], ["O", 0.3508, 0.7386, 0.5951], ["Ta", 0.3879, 0.2693, 0.2921], ["Ta", 0.107, 0.1207, 0.2085], ["O", 0.1899, 0.0, 0.1402], ["O", 0.2103, 0.2968, 0.7211], ["O", 0.0726, 0.053, 0.3522], ["O", 0.0856, 0.4619, 0.2473]]}, "run_times": ["r²SCAN and HSE06 on the channel's crystal in our DFT code (8 atoms): 26 s on 16 vCPUs (Intel Xeon).", "melt, quench and vibrations of the glass with PET-MAD, 6 runs (110 atoms): 1,133 to 1,298 s each on 4 vCPUs (Intel Xeon).", "r²SCAN relaxation of the glass in our DFT code, 6 runs (110 atoms): 248 to 396 s each on 16 vCPUs (AMD EPYC, Intel Xeon).", "levels of the glass in our DFT code, once with HSE06 and twice with dielectric-dependent PBE0, 6 runs (110 atoms): 344 to 570 s each on 16 vCPUs (AMD EPYC).", "melt and quench of the insulator on the channel with PET-MAD, 10 runs (220 atoms): 1,293 to 3,387 s each on 16 vCPUs (AMD EPYC).", "r²SCAN relaxation of the stack in our DFT code, 10 runs (220 atoms): 102 to 489 s each on 16 vCPUs (AMD EPYC, Intel Xeon)."]}